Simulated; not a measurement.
{"formula": "Ba2Au6GaSi2", "space_group": "R-3m", "property": "relaxed structure and formation energy", "method": {"name": "r²SCAN", "program": "dft", "known_error": "On alloys and other crystals with few anions or none in our tests, it missed measured formation enthalpies by 0.05 eV per atom and volumes by 1.5% on average. Its competing phases and elements may have used any of our builds. Put on one zero, their energies agreed within 0.13 meV per atom in nine of ten, but about one magnetic run in fifty ended in another state."}, "notes": ["A learned potential took the relaxation's first steps, and DFT finished it. No distortion of lower symmetry was looked for, except any that an order of spins or orbitals brings, so the crystal may be unstable against one.", "The values with spin–orbit coupling rest on a further run, with no atom moved. All the others leave it out.", "The hull is built from a list of measured and predicted phases of these elements, in the same method. Most of those were relaxed by a learned potential and then loosely by DFT, which in a few left the potential's cell as it was.", "In our tests the cohesive energies of 22 transition metals missed by 0.4 eV per atom on average, and a compound carries its elements' errors in proportion.", "The states at the Fermi level are averaged over about 0.1 eV.", "The formation energy is relative to bcc Ba, fcc Au, α-Ga and diamond Si.", "Our list of phases has no other structure of this formula, so none was compared."], "structure": {"cell": {"a": 6.924, "c": 19.93}, "sites": [["Ba", "6c", 0, 0, 0.2676], ["Au", "18h", 0.1362, 0.8638, 0.0995], ["Ga", "3a", 0, 0, 0], ["Si", "6c", 0, 0, 0.4407]], "relaxed_in": "r²SCAN", "before_relaxation": {"source": "a calculated one from the Alexandria database", "space_group": "R-3m", "cell": {"a": 7.002, "c": 19.967}, "sites": [["Ba", "6c", 0, 0, 0.2681], ["Au", "18h", 0.1364, 0.8636, 0.1016], ["Ga", "3a", 0, 0, 0], ["Si", "6c", 0, 0, 0.4403]]}}, "values": {"formation_energy_eV_per_atom": -0.495, "energy_above_hull_meV_per_atom": 83, "cohesive_energy_eV_per_atom": 3.84, "band_gap_eV": 0.0, "states_at_fermi_level_per_eV_per_atom": 0.35, "unenhanced_sommerfeld_coefficient_mJ_per_K2_per_mol_of_atoms": 0.83, "density_g_per_cm3": 9.53, "volume_Å3_per_atom": 25.07, "magnetic_order": "none", "formation_energy_with_spin_orbit_eV_per_atom": -0.501, "band_gap_with_spin_orbit_eV": 0.0, "states_at_fermi_level_with_spin_orbit_per_eV_per_atom": 0.33, "dimensions_of_bonding": 3, "is_polar": false, "nearest_neighbours_Å": {"Au–Si": 2.37, "Si–Si": 2.37, "Au–Ga": 2.57, "Ba–Si": 3.45}, "neighbours": {"Ba": "1 Si at 3.45 Å and 12 Au (6 at 3.55, 3 at 3.73 and 3 at 4.05 Å) [3 more Si at 4.08 Å]", "Au": "1 Si at 2.37 Å, 1 Ga at 2.57 Å, 2 Au at 2.83 Å and 4 Ba (2 at 3.55, 1 at 3.73 and 1 at 4.05 Å) [1 more Si at 3.46 Å]", "Ga": "6 Au at 2.57 Å", "Si": "1 Si at 2.37 Å, 3 Au at 2.37 Å and 1 Ba at 3.45 Å [3 more Ba at 4.08 Å]"}, "lowest_mixture_of_other_formulas": [{"formula": "BaAu3Si", "space_group": "P4/nmm", "share_of_atoms": 0.682, "formation_energy_eV_per_atom": -0.612, "structure_is_from": "OQMD"}, {"formula": "BaAu3Ga2", "space_group": "Cmcm", "share_of_atoms": 0.273, "formation_energy_eV_per_atom": -0.591, "structure_is_from": "Alexandria"}, {"formula": "Si", "share_of_atoms": 0.045}], "energy_above_that_mixture_meV_per_atom": 83}, "notes_on_the_results": {"notes": ["No lower state came from starting with parallel spins."]}, "run_times": {"relaxation_and_ground_state": ["The learned potential PET-MAD, first guess at the structure, which DFT may not use (11 atoms): 11 s on 4 vCPUs (Intel Xeon).", "r²SCAN single point, 5 runs (11 atoms): from 10 s (5×5×5 k-mesh, light settings) to 21 s (7×7×7 k-mesh) on 4 vCPUs (Intel Xeon), summing to 79 s.", "r²SCAN relaxation (11 atoms, 162 k-points, 5 steps): 6 s on 16 vCPUs (AMD EPYC).", "r²SCAN single point with band energies (11 atoms, 196 k-points, bands at 94 k-points): 19 s on 16 vCPUs (Intel Xeon).", "r²SCAN single point with density of states (11 atoms, 108 k-points, 864-point k-mesh for the density of states): 9 s on 16 vCPUs (AMD EPYC).", "r²SCAN+SOC single point with density of states (11 atoms, 108 k-points, 864-point k-mesh for the density of states): 1.9 min on 16 vCPUs (Intel Xeon).", "Together these used 45 vCPU-minutes."]}}